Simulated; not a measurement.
{"formula": "CrMn2SbN", "space_group": "P4/mmm", "property": "electric field gradients and quadrupole couplings", "method": {"name": "r²SCAN", "program": "dft", "known_error": "In our tests on 74 crystals, none a known magnet or with a U, 83 quadrupole couplings lay typically 10% from the measured ones, but small ones can be far off, and in four salts with nearly degenerate d orbitals Fe's Mössbauer splittings were mostly 1.6 to 3 times too large."}, "notes": ["The gradients are for atoms at rest. Vzz is the tensor's principal value of largest size. A coupling is the size of eQVzz/h, for the isotope's tabulated quadrupole moment Q (Stone, IAEA, INDC(NDS)-0833, 2021).", "Spin–orbit coupling is left out, which can move the gradients at and beside Sb. In our tests it moved some heavy elements' by next to nothing, and Bi's in Bi₂Se₃ by over half.", "The gradients are those of the magnetic state, whose order, uneven filling of the orbitals or slight distortion can give a site a gradient or an asymmetry that the structure's symmetry forbids. Where it makes a site's atoms differ, the largest is given. An NQR line leaves out the hyperfine field of that order, which would split it.", "The remaining notes are on the crystal's structure and ground state.", "r²SCAN can give a metal moments that are too large, or that the real one lacks, and can choose the wrong order.", "r²SCAN's large moments on Mn made several metals' volumes over 5% too large in our tests."], "caution": "Some of these results are doubtful; see the notes after them.", "structure": {"cell": {"a": 4.154, "c": 4.207}, "sites": [["Cr", "1a", 0, 0, 0], ["Mn", "2e", 0, 0.5, 0.5], ["Sb", "1c", 0.5, 0.5, 0], ["N", "1b", 0, 0, 0.5]], "relaxed_in": "r²SCAN", "starting_structure": "a calculated one from the Alexandria database"}, "values": {"sites": {"Cr": {"Vzz_1e21_V_per_m2": -3.06, "asymmetry": 0.0, "isotope": "53Cr", "quadrupole_coupling_size_MHz": 11.1, "highest_NQR_line_MHz": 5.54}, "Mn": {"Vzz_1e21_V_per_m2": -8.05, "asymmetry": 0.21, "isotope": "55Mn", "quadrupole_coupling_size_MHz": 64.2, "highest_NQR_line_MHz": 19.1}, "Sb": {"Vzz_1e21_V_per_m2": -1.98, "asymmetry": 0.0, "Vzz_axis": "along c", "isotope": "121Sb", "quadrupole_coupling_size_MHz": 26.0, "highest_NQR_line_MHz": 7.8}, "N": {"Vzz_1e21_V_per_m2": -0.3, "asymmetry": 0.0, "isotope": "14N", "quadrupole_coupling_size_MHz": 0.146, "highest_NQR_line_MHz": 0.11}}}, "ground_state": {"method": "r²SCAN", "program": "dft", "energy_above_hull_meV_per_atom": 86, "magnetic_order": "antiferromagnetic"}, "notes_on_the_results": {"notes": ["By Löwdin's projections, Sb's p orbital along the axis of Vzz holds 1.42 electrons, and the two across it 1.36 each on average. These counts move charge from anions to cations, so they compare only between sites with like neighbours, and to about 0.03 electron. In our tests an imbalance of under 0.2 electron followed the gradient poorly.", "At Cr, Mn and N, a coarser mesh of k-points may change the gradient by up to a quarter, or by 0.04 × 10²¹ V/m² where it is small.", "The remaining notes are on the crystal's structure and ground state.", "In its magnetic order, a distortion shifts atoms by up to 0.09 Å, which is averaged out in the structure that is given."]}, "run_times": {"this_property": ["r²SCAN single point with electric field gradients, 2 runs (10 atoms, spin-polarised): 33 s (2,700 k-points) and 33 s (1,210 k-points) on 16 vCPUs (AMD EPYC).", "r²SCAN single point (10 atoms, 576 k-points, spin-polarised): 2.2 min on 4 vCPUs (Intel Xeon).", "Together these used 27 vCPU-minutes."]}}